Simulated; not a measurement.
{"formula": "SrCoF6", "space_group": "C2/m", "property": "magnetic ordering temperature, exchange couplings and magnons", "method": {"name": "r²SCAN+U (U = 2.3 eV on Co) fit to collinear orders' energies, with a classical Monte Carlo", "program": "The DFT code and UppASD 6.0.2", "known_error": "On oxides and fluorides with a U it was mostly too low, and came within a quarter of the measured ordering temperature for 7 of 9 in our first test but only 1 of 11 in a second, where it gave 0.1 to 2 times the measured one, and it was far too high for a ferromagnetic iodide."}, "notes": ["These values belong to the calculated collinear order, which may well not be the real one, and another order would have others.", "The couplings are from the energies of collinear orders, with the relaxed crystal held. 17 runs were made, in cells of up to 32 atoms. The k-meshes have 24 to 48 points.", "The model leaves out anisotropy, which can hold a collinear order against a small gain.", "The Curie–Weiss temperature is much rougher than an ordering temperature, and can have the wrong sign where couplings compete.", "A coupling's neighbours are the number of such pairs that an atom of its first site has, on average.", "With the same couplings, quantum spins S would have mean-field and Curie–Weiss temperatures (S + 1)/S times as large as these classical ones.", "With a U the couplings and magnons may still be too strong. Classical spins order too low, which can hide that in the temperature.", "The remaining notes are on the crystal's structure and ground state.", "In our tests on five chlorides and bromides, the gap in r²SCAN with a U was up to 1.5 eV too narrow. We have tested no fluoride, whose gap may be several eV too narrow.", "r²SCAN+U can choose the wrong magnetic order, or give one to a crystal that really has none.", "With a U, an order of the d orbitals can distort a crystal far more than it really does."], "caution": "Some of these results are doubtful; see the notes after them.", "structure": {"cell": {"a": 6.077, "b": 7.145, "c": 4.614, "beta": 104.02}, "sites": [["Sr", "2a", 0, 0, 0], ["Co", "2d", 0, 0.5, 0.5], ["F", "4i", 0.2224, 0, 0.5705], ["F", "8j", 0.1037, 0.3272, 0.7767]], "relaxed_in": "r²SCAN+U (U = 2.3 eV on Co)", "starting_structure": "a calculated one, made by putting other elements into a structure from the Materials Project or the Crystallography Open Database and relaxing it with the learned potential PET-OMat"}, "values": {"neel_temperature_K": null, "mean_field_temperature_K": null, "curie_weiss_temperature_K": -5.9, "model_keeps_the_order": false, "magnon_bandwidth_meV": null, "mean_spins_with_what_they_induce_μB": {"Co": 1.0}, "chief_couplings": [{"pair": "Co–Co", "distance_Å": 4.61, "neighbours": 2, "spins": "opposed", "J_meV": -0.49}, {"pair": "Co–Co", "distance_Å": 4.69, "neighbours": 4, "spins": "half opposed", "J_meV": -0.03}, {"pair": "Co–Co", "distance_Å": 6.04, "neighbours": 4, "spins": "half opposed", "J_meV": -0.06}, {"pair": "Co–Co", "distance_Å": 6.08, "neighbours": 2, "spins": "opposed", "J_meV": -0.1}, {"pair": "Co–Co", "distance_Å": 6.68, "neighbours": 2, "spins": "parallel", "J_meV": -0.01}]}, "ground_state": {"method": "r²SCAN+U", "program": "dft", "energy_above_hull_meV_per_atom": 0, "magnetic_order": "antiferromagnetic"}, "notes_on_the_results": {"notes": ["They are fitted to E = −Σ J e·e over pairs of unit vectors, so a positive J favours parallel spins. There are 7 couplings, out to 6.7 Å, which take in those of longer bonds. The fit misses the energies by 0.00 meV per spin, where those energies span 1.3 meV per spin.", "All of one atom's couplings add up to: Co +1.16 meV. In such a sum each counts as positive where it favours this order. In the model, parallel spins lie 1.3 meV per spin above this order, with the structure held.", "Cooled in UppASD, the model ends in a spiral or canted state, 0.02 meV per spin below this order. That gain is 2.8% of the cooled state's energy. In that state the Co–Co pairs at 6.04 Å that are parallel in this order have a mean cosine of −0.31, and the Co–Co pairs at 6.04 Å that are opposed in this order have a mean cosine of −0.38.", "In a classical Monte Carlo (UppASD) the cooled state orders at 2.0 K, against 4.6 K in mean field. Since that state isn't the collinear order that was calculated, neither of its temperatures is given as a value.", "The remaining notes are on the crystal's structure and ground state.", "The crystal's structure is within 0.1 Å of space group R-3m.", "The crystal's relaxation began in space group R-3m with 8 atoms in the primitive cell, and didn't keep that symmetry."]}, "run_times": {"this_property": ["r²SCAN+U single point, 2 runs (16 atoms, 48 k-points, spin-polarised): 20 to 21 s each on 4 vCPUs (AMD EPYC).", "r²SCAN+U single point, 15 runs (32 atoms, spin-polarised): from 8 s (24 k-points) to 19 s (30 k-points) on 16 vCPUs (AMD EPYC), summing to 3.6 min.", "UppASD, classical Heisenberg Monte Carlo temperature scan with the model's ground state (2 spins and 14 couplings per cell, supercells of some thousands of spins): 25 s on 16 vCPUs (AMD EPYC).", "Together these used 66 vCPU-minutes."]}}